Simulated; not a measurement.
{"formula": "InS", "space_group": "R3m", "property": "point defect", "of": {"defect": "In vacancy", "site": ["In", "3a", 0, 0, 0]}, "method": {"name": "r²SCAN+rVV10 supercell at one k-point, searched from several starting structures in PBEsol, corrected for its size, and set against HSE06's band edges", "program": "VASP 6.6.1, with our DFT code for the band edges and the permittivity, and pydefect 0.10.1 for the correction"}, "notes": ["Charges from +3 to −3 were calculated, in a supercell of 48 atoms whose images lie 11.4 Å apart. There, at one mean-value k-point, away from Γ, VASP relaxed 23 defect structures with PBEsol, and then, with r²SCAN+rVV10, the best at each charge that the defect held. A relaxation stops, often at its first step in the second functional, once it is predicted to gain under 4 meV more in the first or 8 meV in the second, and that gain is counted. One that runs out of steps may have up to 50 meV left. The size correction (after Kumagai and Oba) uses a static permittivity of 6.7 to 9.8 by axis. Of two sites it is on the one that is lowest at a charge of +1, by 0.47 eV in PBEsol. Its other charges were started only there, and on another site its levels may differ.", "The remaining notes are on the crystal's structure and ground state.", "The gap in r²SCAN+rVV10 is typically 20 to 30% too narrow, by our tests."], "caution": "Some of these results are doubtful; see the notes after them.", "values": {"host_band_gap_eV": 1.66, "stable_charges": [0, -1], "further_charges_may_be_stable": true, "transition_levels": [{"charges": "0/-1", "above_valence_band_eV": 0.07, "below_conduction_band_eV": 1.59, "kind": "shallow acceptor"}], "formation_energy_with_fermi_level_at_valence_band_top_eV": {"+1": 3.13, "0": 3.07, "-1": 3.14, "-2": 5.1, "-3": 6.8}, "formation_energy_with_fermi_level_in_mid_gap_eV": 2.31, "growth_for_these_energies": {"favours_the_defect": "most", "chemical_potentials_from_elements_at_0_K_eV": {"In": -0.29}, "in_equilibrium_with": ["solid In₂S₃ from the Materials Project"]}, "opposite_growth": {"chemical_potentials_from_elements_at_0_K_eV": {"In": 0.0}, "in_equilibrium_with": ["elemental In"], "adds_to_formation_energy_eV": 0.29}}, "structure": {"cell": {"a": 3.869, "c": 24.354}, "sites": [["In", "3a", 0, 0, 0], ["In", "3a", 0, 0, 0.1146], ["S", "3a", 0, 0, 0.2853], ["S", "3a", 0, 0, 0.4959]], "relaxed_in": "r²SCAN+rVV10", "starting_structure": "a calculated one from the Open Quantum Materials Database"}, "ground_state": {"method": "r²SCAN+rVV10", "program": "our DFT code", "energy_above_hull_meV_per_atom": 14, "magnetic_order": "none"}, "notes_on_the_results": {"notes": ["Aligned by the mean electrostatic potential, HSE06's valence-band top lies 0.27 eV below r²SCAN+rVV10's, and its conduction-band bottom 0.16 eV above r²SCAN+rVV10's, whose gap is 1.22 eV with the supercell's settings. Unless it is said below, a deep level stays put while those edges move, so its depth changes by that edge's shift.", "The level (0/−1) is shallow: no deeper state of its hole was found by a search that began in PBEsol, and a hydrogen-like model with a calculated band mass of 0.37 free-electron masses binds it by roughly 0.068 eV. No positive state was found to be stable in the gap (though +1 misses by only 0.06 eV).", "At a charge of −1, one In atom nearby moves 1.4 Å, to lie between two empty sites, and then has 6 S at 2.76 to 2.80 Å.", "At a charge of +1 it or the atoms near it can rearrange, but the best such structure that was found misses being stable by 0.06 eV where it comes nearest: one S atom nearby moves 2.3 Å, into the empty site, and then has 1 S at 2.09 Å.", "Two or more of the vacancy's holes can bond the anions around it in many ways, and the search began from few of those. In our tests on cations' vacancies a wider one lowered some states by over 1 eV, and changed the stable charges of 25 of 38, mostly by adding a positive one low in the gap. So at the charges that hold that many holes the energy may be too high, and a stable charge or a level may be missing or wrong. A separate search, for the crystal's doping limits, found this defect lower, with a formation energy at the valence-band top of 2.29 eV at a charge of +2, though perhaps on another site. So a stable charge or a level may be missing or wrong here.", "The size correction reaches 2.6 eV, so the energy at a charge of −3 is less sure. Only the nearest neighbours are listed, so longer bonds may be left out.", "The remaining notes are on the crystal's structure and ground state.", "The crystal lies 14 meV per atom above another structure of this formula, a measured one (COD 1540925) in space group Pnnm."], "on_the_method": {"known_error": "This sort of defect wasn't checked systematically, but donors' levels deeper than 0.1 eV were 0.4 eV from measured ones on average, and anion vacancies' 0.6 eV; formation energies were 0.5 eV off for Schottky and Frenkel pairs, nearly all in halides, and a like calculation of neutral oxygen vacancies was 0.8 eV off."}}, "run_times": {"this_property": ["Our DFT code, r²SCAN single point, 2 runs (4 atoms): 6 s (100 k-points) and 9 s (432 k-points) on 4 vCPUs (AMD EPYC).", "Our DFT code, r²SCAN single point with band energies, 2 runs (4 atoms, 100 k-points): 6 s (bands at 3 k-points) and 9 s (bands at 82 k-points) on 4 vCPUs (AMD EPYC).", "Our DFT code, HSE06 single point with band energies (4 atoms, 196 k-points, bands at 1 k-point): 36 s on 16 vCPUs (AMD EPYC).", "Our DFT code, r²SCAN single point with band energies (4 atoms, 256 k-points, bands at 4 k-points): 6 s on 4 vCPUs (AMD EPYC).", "Our DFT code, r²SCAN DFPT Γ-point phonons, permittivity and Born charges with their ground state (4 atoms, 256 k-points, 1,372-point k-mesh for the density and further k-points of its own for the field's response): 35 s on 16 vCPUs (AMD EPYC).", "pydefect, finite-size charge corrections, 24 runs: 2 to 4 s each on 4 vCPUs, summing to 57 s.", "Its runs, timed or not, include those on the perfect crystal, and any on an element, but not those behind its hull of competing phases."]}}